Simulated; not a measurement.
{"formula": "Hf", "space_group": "P6_3/mmc", "property": "relaxed structure and ground state", "method": {"name": "MS2", "program": "VASP 6.6.1", "in_general": "The crystal is relaxed with density functional theory in VASP, a plane-wave PAW code, using MS2, a meta-GGA functional, with spin. DFT starts from a learned potential's guess (PET-MAD or PET-OMat) where that lies near the starting structure, and from the starting structure too where the guess goes far. A few collinear magnetic orders are tried wherever a moment survives, and the relaxation keeps the starting symmetry unless such an order lowers it. All this is at 0 K, for perfectly ordered crystals, without zero-point energy, spin–orbit coupling, a Hubbard U or long-range dispersion forces. VASP gives the energies, forces and stresses, and our own optimiser moves the atoms and the cell, with the stress corrected for the finite cutoff. In our tests, runs on one structure settled in states up to 0.17 eV per atom apart, and volumes were up to 8% too small."}, "structure": {"cell": {"a": 3.159, "c": 4.987}, "sites": [["Hf", "2c", "1/3", "2/3", 0.25]], "relaxed_in": "MS2", "starting_structure": "a measured one from the Crystallography Open Database", "before_relaxation": {"space_group": "P6_3/mmc", "cell": {"a": 3.196, "c": 5.051}, "sites": [["Hf", "2c", "1/3", "2/3", 0.25]]}}, "values": {"volume_Å3_per_atom": 21.55, "density_g_per_cm3": 13.75, "formation_energy_eV_per_atom": 0.0, "band_gap_eV": 0.0, "magnetic_order": "none"}, "measured": ["Measured at an unlisted temperature: a = 3.196 Å and c = 5.051 Å (Russell, Journal of Applied Physics 24, 232, 1953; COD 1539076). The relaxed volume is 3.5% smaller."], "notes_on_the_results": {"notes": ["Relaxed Hf: space group P6_3/mmc, 2 atoms in the primitive cell, 21.55 Å³ per atom, 13.75 g/cm³", "Neighbours: Hf has 12 Hf (6 at 3.09 and 6 at 3.16 Å) [anticuboctahedron].", "Formation energy: 0.000 eV per atom, from hcp Hf (space group P6_3/mmc).", "Magnetism: no moments. No lower state came from starting with parallel spins.", "Band gap (MS2): none, so it is a metal. The density of states at the Fermi level, averaged over about 0.1 eV, is 0.67 per eV per atom."]}, "run_times": {"this_calculation": ["VASP, MS2 single point, 3 runs (2 atoms, light settings): from 20 s (1,152 k-points) to 41 s (1,152 k-points, spin-polarised) on 4 vCPUs (AMD EPYC), summing to 88 s.", "The learned potential PET-OMat, finite-difference Hessian to precondition DFT's relaxation, 2 runs (2 atoms): 8 to 9 s each on 4 vCPUs (AMD EPYC).", "VASP, MS2 relaxation (2 atoms, 1,352 k-points, 4 steps): 92 s on 4 vCPUs (AMD EPYC).", "VASP, MS2 relaxation (2 atoms, 3,179 k-points, 3 steps): 1.7 min on 16 vCPUs (AMD EPYC).", "VASP, MS2 single point with band energies (2 atoms, 1,176 k-points, bands at 222 k-points): 70 s on 4 vCPUs (AMD EPYC).", "Together these used 44 vCPU-minutes."]}}